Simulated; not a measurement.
{"material": "amorphous SiO₂/largely crystalline HfO₂ with an oxide layer of 75% Nb and 25% Sn", "family": "dipole layers between amorphous silica and largely crystalline hafnia", "design": {"dopant": "Nb", "codopant": "Sn", "share": 25}, "added_cations_1e14_per_cm2": {"Nb": 5.44, "Sn": 1.81}, "method": "Learned potentials made this structure. NEP89 quenched the two films, and PET-MAD relaxed them, and then, with every mass set to 25 u, melted the middle of the stack at 5000 K, held it at 3200 K for 4.5 ps, cooled it to 1400 K in 9 ps and then to 100 K, and relaxed it. r²SCAN at 500 eV (PAW, Γ point, dipole correction) then relaxed it for up to 12 steps, towards 0.12 eV/Å. Atoms tagged 0 stayed where the potentials put them, and those tagged 2 moved as one body. The undoped stacks' and crystalline oxides' values were calculated beforehand in the DFT code, with the same PAW files. A threshold shift is the vacuum step of a blank, which is the same stack with a layer of HfO₂, less this stack's.", "check_against_measurements": "This method missed its check: for six elements, differences between mean shifts were 0.32 V off, where 0.25 was allowed and predicting no change gives 0.44. That supports a large change's direction, and not its size. The other quantities are unchecked. No measured shift was compared for Nb. No measured shift was compared for Sn.", "limits": "There is no silicon channel, gate metal or fixed charge, and the layer was put at the interface by hand. The potentials have no explicit long-range electrostatics. PET-MAD's energies favour large dipoles more than r²SCAN's do, so it probably exaggerates differences between layers. The slab's free faces can set its gap. The melt's height is fixed by an assumed volume for each oxide, which the added thickness mostly repeats.", "note": "This is one small glass. Its step scatters from glass to glass by 0.6 to 1.2 V, depending on the layer, so only the mean of many is a prediction. A state's shares are as the DFT code divides it among the atoms, and another division would give other shares.", "zero_of_the_shifts": "The blank only adds HfO₂ to HfO₂, which should shift nothing, yet its vacuum step lies 0.26 ± 0.05 V from that of the stack with no layer, for an unknown cause. So the zero of these shifts is unsure by about that much, and those from the blank were mostly more negative than the measured ones. This layer's mean shift is negative from the blank and positive from the stack with no layer, so the calculation doesn't show which way it moves a threshold.", "threshold_shift_of_all_cells_V": {"mean": -0.261, "standard_error": 0.077, "cells": 123, "mean_from_the_stack_with_no_layer": 0.012}, "r2SCAN": {"vacuum_step_hafnia_less_silica_eV": -1.221, "slab_gap_eV": 2.828, "highest_filled_state_shares": {"O": 0.95, "Si": 0.0, "Hf": 0.05, "Nb": 0.0, "Sn": 0.0}, "lowest_empty_state_shares": {"O": 0.48, "Si": 0.01, "Hf": 0.01, "Nb": 0.18, "Sn": 0.32}, "threshold_shift_V": -0.364, "largest_force_left_eV_per_angstrom": 0.104, "dopants": {"Nb": {"effective_coordination_number": 4.69, "oxygen_bond_angstrom": 1.911, "share_of_its_oxygens_on_Si": 0.3, "share_of_its_oxygens_on_Hf": 0.3}, "Sn": {"effective_coordination_number": 4.92, "oxygen_bond_angstrom": 2.011, "share_of_its_oxygens_on_Si": 0.11, "share_of_its_oxygens_on_Hf": 0.44}}, "Si_O_Si_bridges": 44, "oxygens_on_one_Si": 8, "O_O_bonds": 0}, "structure_from_the_learned_potentials": {"cell_angstrom": [10.5, 10.5, 30.0], "elements": "O O Si O O O O Si O O O Si O O O Si O Si Si O O O O O O O Si O Si Si O O O Si O O Si O Si O Si O O O O Si O O Si O Si O O O O Si O O Si O O Si Si O O Si Si O Si Si O O O Hf O Hf O Hf Hf Hf Hf Hf O O O O O Hf O O O O O O O Hf O Hf O Hf O Hf O O Hf O Hf O Hf O O O Hf O O O O Hf O O O O O Hf O Hf Hf O O O Hf O Hf O O O O Hf O Hf O O O O O O Nb Sn O O O O O O O O O O Sn O Nb O O Nb Nb Nb O O O O Nb", "tags": "011101100111100111110100110110010101000001100110000011000111101100001101111222121222221211121211222122211122121111222122121211211211111122222121111111111111111111111111111", "positions_angstrom": [[8.967, 6.445, 8.393], [8.284, 10.393, 10.566], [1.004, 3.12, 11.899], [5.0, 6.708, 10.009], [9.405, 0.626, 8.279], [7.081, 6.97, 14.742], [9.274, 5.199, 10.537], [9.169, 3.607, 6.524], [5.308, 5.463, 5.565], [3.301, 3.54, 14.139], [7.375, 9.414, 12.835], [5.623, 7.03, 14.113], [3.422, 7.849, 11.82], [7.286, 8.563, 8.157], [1.901, 3.538, 7.806], [0.608, 0.329, 12.092], [5.881, 9.604, 10.681], [2.044, 4.343, 9.187], [9.6, 10.3, 9.629], [2.749, 9.417, 9.819], [4.008, 9.13, 7.646], [3.628, 4.7, 9.326], [6.119, 5.39, 7.998], [0.86, 5.498, 9.066], [3.876, 0.131, 11.745], [7.498, 1.748, 13.334], [3.455, 10.267, 8.641], [7.451, 3.838, 11.654], [2.928, 9.339, 11.419], [6.698, 5.622, 6.446], [3.082, 10.198, 5.484], [0.304, 0.421, 10.494], [2.336, 0.606, 7.817], [7.353, 9.233, 11.224], [7.866, 4.524, 6.099], [1.454, 1.677, 12.473], [9.377, 0.523, 6.652], [7.292, 7.122, 6.09], [1.704, 3.716, 6.203], [3.676, 7.601, 5.35], [1.979, 0.696, 6.223], [1.569, 9.531, 12.248], [5.793, 7.015, 12.498], [3.804, 6.419, 7.53], [4.608, 0.813, 9.164], [4.403, 4.512, 13.471], [5.864, 1.798, 11.252], [8.884, 2.026, 6.2], [8.414, 7.812, 9.068], [9.402, 3.874, 8.109], [4.685, 5.792, 8.721], [0.396, 0.261, 6.075], [1.715, 3.44, 10.491], [9.797, 0.144, 12.973], [2.661, 4.949, 5.641], [9.754, 5.168, 9.014], [0.123, 4.007, 5.842], [9.89, 3.011, 11.754], [6.605, 2.682, 12.368], [3.275, 8.75, 17.089], [7.798, 7.796, 10.585], [7.172, 8.71, 6.523], [8.962, 4.34, 11.841], [1.534, 9.414, 14.966], [8.358, 9.813, 6.154], [4.127, 9.036, 6.029], [3.829, 6.07, 5.947], [2.122, 2.226, 5.647], [4.523, 6.698, 11.544], [5.086, 0.511, 10.714], [5.762, 9.239, 5.857], [9.761, 8.743, 9.186], [4.64, 8.239, 14.57], [7.323, 3.183, 19.258], [7.144, 2.335, 17.24], [3.809, 9.399, 23.115], [0.308, 5.518, 24.595], [2.056, 1.563, 24.218], [3.834, 8.298, 19.339], [7.305, 4.155, 23.125], [5.565, 5.771, 20.516], [2.058, 6.815, 24.223], [9.047, 5.566, 22.643], [7.309, 7.963, 24.65], [9.045, 0.315, 22.632], [0.307, 7.961, 24.646], [2.333, 9.752, 19.19], [0.307, 4.152, 23.12], [7.288, 9.688, 20.957], [0.359, 1.782, 20.762], [9.496, 0.798, 15.445], [5.56, 8.285, 22.834], [5.531, 1.901, 19.025], [2.056, 5.564, 22.64], [9.064, 7.696, 19.281], [0.443, 8.392, 19.066], [7.304, 2.71, 24.647], [7.306, 9.401, 23.115], [9.054, 3.039, 22.831], [9.042, 5.985, 20.551], [9.056, 8.285, 22.831], [0.306, 9.4, 23.116], [7.301, 0.268, 24.589], [0.261, 4.468, 21.029], [7.139, 8.411, 19.244], [0.158, 9.736, 20.661], [9.053, 1.565, 24.217], [5.555, 3.039, 22.834], [2.037, 0.669, 20.593], [5.558, 5.567, 22.641], [9.126, 2.087, 19.011], [7.313, 4.442, 20.964], [0.226, 3.292, 19.42], [2.191, 1.825, 18.73], [3.808, 0.265, 24.588], [2.058, 3.036, 22.828], [0.307, 2.708, 24.64], [8.932, 0.59, 20.382], [5.554, 0.316, 22.63], [3.807, 7.96, 24.645], [7.299, 1.756, 20.763], [2.057, 8.286, 22.831], [0.869, 3.959, 15.72], [5.558, 6.814, 24.228], [1.987, 4.354, 19.098], [3.848, 3.216, 19.244], [5.555, 1.561, 24.218], [2.092, 7.195, 18.905], [3.82, 4.396, 20.946], [0.299, 0.268, 24.588], [5.524, 0.545, 20.562], [3.764, 1.719, 20.76], [2.052, 5.816, 20.517], [0.382, 6.968, 20.689], [5.418, 9.768, 18.899], [7.886, 10.334, 18.552], [7.304, 5.518, 24.605], [9.056, 6.816, 24.227], [3.804, 2.708, 24.647], [3.807, 4.152, 23.122], [2.054, 0.313, 22.635], [4.562, 0.799, 16.832], [3.807, 5.518, 24.597], [7.235, 6.956, 20.756], [9.094, 4.606, 19.041], [6.961, 0.01, 15.597], [0.008, 9.822, 15.949], [2.866, 8.017, 15.318], [9.292, 5.172, 13.197], [3.952, 5.255, 12.092], [2.028, 1.297, 15.836], [5.599, 3.481, 13.308], [5.587, 4.406, 19.016], [3.943, 9.607, 21.022], [1.654, 6.567, 14.711], [5.481, 7.191, 18.978], [9.496, 5.788, 15.715], [10.188, 8.123, 16.973], [2.721, 0.251, 17.429], [3.78, 6.903, 20.808], [8.503, 7.382, 15.951], [7.391, 7.798, 17.283], [0.595, 10.303, 17.653], [0.327, 5.252, 14.435], [8.176, 0.168, 14.082], [2.538, 3.055, 15.762], [3.603, 3.527, 17.112], [1.209, 4.324, 12.976], [4.77, 5.684, 14.539], [9.066, 8.853, 14.872], [6.412, 0.689, 17.315]]}, "structure_after_r2SCAN": {"cell_angstrom": [10.5, 10.5, 30.0], "elements": "O O Si O O O O Si O O O Si O O O Si O Si Si O O O O O O O Si O Si Si O O O Si O O Si O Si O Si O O O O Si O O Si O Si O O O O Si O O Si O O Si Si O O Si Si O Si Si O O O Hf O Hf O Hf Hf Hf Hf Hf O O O O O Hf O O O O O O O Hf O Hf O Hf O Hf O O Hf O Hf O Hf O O O Hf O O O O Hf O O O O O Hf O Hf Hf O O O Hf O Hf O O O O Hf O Hf O O O O O O Nb Sn O O O O O O O O O O Sn O Nb O O Nb Nb Nb O O O O Nb", "tags": "011101100111100111110100110110010101000001100110000011000111101100001101111222121222221211121211222122211122121111222122121211211211111122222121111111111111111111111111111", "positions_angstrom": [[8.967, 6.445, 8.393], [8.311, 10.385, 10.59], [1.044, 3.102, 11.915], [5.018, 6.672, 10.034], [9.405, 0.626, 8.279], [7.157, 7.07, 14.789], [9.251, 5.162, 10.532], [9.169, 3.607, 6.524], [5.308, 5.463, 5.565], [3.325, 3.618, 14.324], [7.429, 9.385, 12.866], [5.705, 7.029, 14.147], [3.459, 7.852, 11.821], [7.286, 8.563, 8.157], [1.901, 3.538, 7.806], [0.622, 0.31, 12.114], [5.913, 9.591, 10.691], [2.043, 4.34, 9.191], [9.612, 10.3, 9.633], [2.763, 9.43, 9.834], [4.008, 9.13, 7.646], [3.624, 4.703, 9.324], [6.119, 5.39, 7.998], [0.86, 5.498, 9.066], [3.922, 0.131, 11.75], [7.486, 1.672, 13.41], [3.455, 10.267, 8.641], [7.487, 3.832, 11.822], [2.962, 9.343, 11.434], [6.698, 5.622, 6.446], [3.082, 10.198, 5.484], [0.314, 0.405, 10.512], [2.336, 0.606, 7.817], [7.382, 9.225, 11.25], [7.866, 4.524, 6.099], [1.482, 1.654, 12.477], [9.377, 0.523, 6.652], [7.292, 7.122, 6.09], [1.704, 3.716, 6.203], [3.676, 7.601, 5.35], [1.979, 0.696, 6.223], [1.602, 9.526, 12.265], [5.836, 7.045, 12.525], [3.804, 6.419, 7.53], [4.608, 0.813, 9.164], [4.447, 4.484, 13.539], [5.972, 1.76, 11.216], [8.884, 2.026, 6.2], [8.414, 7.812, 9.068], [9.402, 3.874, 8.109], [4.685, 5.792, 8.721], [0.396, 0.261, 6.075], [1.733, 3.437, 10.498], [9.826, 0.132, 13.022], [2.661, 4.949, 5.641], [9.754, 5.168, 9.014], [0.123, 4.007, 5.842], [9.931, 3.009, 11.769], [6.629, 2.614, 12.413], [3.262, 8.655, 17.201], [7.821, 7.794, 10.592], [7.172, 8.71, 6.523], [9.006, 4.336, 11.878], [1.553, 9.34, 15.025], [8.358, 9.813, 6.154], [4.127, 9.036, 6.029], [3.829, 6.07, 5.947], [2.122, 2.226, 5.647], [4.563, 6.696, 11.582], [5.124, 0.504, 10.704], [5.762, 9.239, 5.857], [9.762, 8.745, 9.178], [4.662, 8.188, 14.621], [7.332, 3.063, 19.45], [7.168, 2.238, 17.422], [3.805, 9.282, 23.292], [0.303, 5.401, 24.772], [2.052, 1.445, 24.395], [3.834, 8.175, 19.518], [7.3, 4.038, 23.302], [5.565, 5.651, 20.693], [2.053, 6.698, 24.4], [9.043, 5.448, 22.82], [7.305, 7.846, 24.826], [9.041, 0.197, 22.809], [0.303, 7.844, 24.822], [2.343, 9.632, 19.325], [0.302, 4.035, 23.297], [7.298, 9.561, 21.111], [0.39, 1.667, 20.943], [9.574, 0.783, 15.5], [5.556, 8.168, 23.011], [5.545, 1.766, 19.194], [2.052, 5.447, 22.816], [9.078, 7.588, 19.442], [0.449, 8.275, 19.198], [7.3, 2.593, 24.824], [7.302, 9.284, 23.292], [9.049, 2.922, 23.008], [9.052, 5.876, 20.726], [9.052, 8.168, 23.008], [0.302, 9.283, 23.293], [7.297, 0.151, 24.766], [0.255, 4.36, 21.206], [7.142, 8.267, 19.376], [0.164, 9.625, 20.791], [9.048, 1.447, 24.394], [5.551, 2.921, 23.01], [2.055, 0.533, 20.763], [5.554, 5.45, 22.818], [9.131, 1.958, 19.211], [7.309, 4.325, 21.145], [0.226, 3.172, 19.606], [2.225, 1.691, 18.902], [3.804, 0.148, 24.765], [2.054, 2.918, 23.005], [0.303, 2.591, 24.817], [8.933, 0.467, 20.57], [5.55, 0.198, 22.806], [3.803, 7.842, 24.822], [7.297, 1.632, 20.947], [2.053, 8.168, 23.008], [0.903, 3.898, 15.775], [5.554, 6.697, 24.405], [1.987, 4.223, 19.292], [3.859, 3.092, 19.425], [5.55, 1.444, 24.395], [2.1, 7.072, 19.068], [3.821, 4.282, 21.118], [0.294, 0.15, 24.765], [5.532, 0.414, 20.73], [3.77, 1.605, 20.935], [2.053, 5.699, 20.693], [0.39, 6.863, 20.845], [5.42, 9.636, 19.07], [7.866, 10.223, 18.692], [7.299, 5.401, 24.782], [9.051, 6.698, 24.404], [3.799, 2.59, 24.824], [3.803, 4.034, 23.299], [2.05, 0.195, 22.812], [4.588, 0.68, 16.993], [3.802, 5.4, 24.774], [7.238, 6.838, 20.905], [9.091, 4.486, 19.227], [7.038, -0.031, 15.718], [0.059, 9.812, 16.046], [2.905, 7.98, 15.4], [9.391, 5.187, 13.208], [4.002, 5.263, 12.172], [2.067, 1.22, 15.996], [5.502, 3.318, 13.29], [5.589, 4.277, 19.2], [3.913, 9.502, 21.191], [1.756, 6.485, 14.776], [5.471, 7.06, 19.147], [9.55, 5.768, 15.739], [10.186, 8.093, 17.1], [2.75, 0.16, 17.584], [3.778, 6.795, 20.992], [8.56, 7.339, 16.062], [7.429, 7.608, 17.429], [0.629, 10.231, 17.774], [0.403, 5.204, 14.474], [8.215, 0.105, 14.163], [2.566, 2.993, 15.9], [3.572, 3.463, 17.291], [1.282, 4.272, 13.018], [4.972, 5.621, 14.571], [9.126, 8.844, 14.988], [6.452, 0.591, 17.464]]}, "run_times": ["melt and quench of 2 cells with the learned potential PET-MAD, 64 runs (171 atoms): 3,361 to 6,929 s each on 4 vCPUs (AMD EPYC, Intel Xeon).", "r²SCAN relaxation, 128 runs (171 atoms): 155 to 892 s each on 16 vCPUs (AMD EPYC, Intel Xeon).", "HSE06 single point, 4 runs (171 atoms): 633 to 824 s each on 16 vCPUs (AMD EPYC, Intel Xeon)."]}